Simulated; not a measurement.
{"formula": "SrMg2", "space_group": "P6_3/mmc", "property": "electric field gradients and quadrupole couplings", "method": {"name": "r²SCAN", "program": "dft", "known_error": "In our tests on 74 crystals, 83 quadrupole couplings of various elements lay typically 10% from the measured ones, and within 25% four times in five, though small ones can be far off."}, "notes": ["The gradients are for atoms at rest. Vzz is the tensor's principal value of largest size. A coupling is the size of eQVzz/h, for the isotope's tabulated quadrupole moment Q (Stone, IAEA, INDC(NDS)-0833, 2021). A site's number counts its element's sites in the structure's order."], "caution": "Some of these results are doubtful; see the notes after them.", "values": {"sites": {"Sr": {"Vzz_1e21_V_per_m2": 1.36, "asymmetry": 0.0, "isotope": "87Sr", "quadrupole_coupling_size_MHz": 10.1, "highest_NQR_line_MHz": 1.68}, "Mg1": {"Vzz_1e21_V_per_m2": -0.29, "asymmetry": 0.0, "Vzz_axis": "along c", "isotope": "25Mg", "quadrupole_coupling_size_MHz": 1.42, "highest_NQR_line_MHz": 0.425}, "Mg2": {"Vzz_1e21_V_per_m2": 0.05, "asymmetry": 0.45, "Vzz_axis": "at right angles to c", "isotope": "25Mg", "quadrupole_coupling_size_MHz": 0.252, "highest_NQR_line_MHz": 0.073}}}, "structure": {"cell": {"a": 6.462, "c": 10.423}, "sites": [["Sr", "4f", "1/3", "2/3", 0.0605], ["Mg", "2a", 0, 0, 0], ["Mg", "6h", 0.8341, 0.6682, 0.25]], "relaxed_in": "r²SCAN", "starting_structure": "a calculated one from the Materials Project"}, "ground_state": {"method": "r²SCAN", "program": "dft", "energy_above_hull_meV_per_atom": 0, "magnetic_order": "none"}, "notes_on_the_results": {"notes": ["At Mg2, a coarser mesh of k-points changes the gradient by 14%.", "At Sr, a coarser mesh of k-points may change the gradient by up to a quarter, or by 0.04 × 10²¹ V/m² where it is small."]}, "run_times": {"this_property": ["r²SCAN single point with electric field gradients (12 atoms, 600 k-points): 13 s on 16 vCPUs (Intel Xeon).", "r²SCAN single point with electric field gradients (12 atoms, 320 k-points): 8 s on 4 vCPUs (AMD EPYC).", "Together these used 4.0 vCPU-minutes."]}}